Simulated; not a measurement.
{"formula": "Y2Pt3InGa4", "space_group": "P-4m2", "property": "relaxed structure and formation energy", "method": {"name": "r²SCAN", "program": "our DFT code", "known_error": "On alloys and other crystals with few anions or none in our tests, it missed measured formation enthalpies by 0.05 eV per atom and volumes by 1.5% on average. Its competing phases and elements may have used any of our builds. Put on one zero, their energies agreed within 0.13 meV per atom in nine of ten, but about one magnetic run in fifty ended in another state."}, "notes": ["A learned potential took the relaxation's first steps, and DFT finished it. No distortion of lower symmetry was looked for, except any that an order of spins or orbitals brings, so the crystal may be unstable against one.", "The values with spin–orbit coupling rest on a further run, with no atom moved. All the others leave it out. In our tests on six compounds, our DFT code and VASP differed by 0.01 eV per atom on average in the coupling's effect on the formation energy.", "The hull is built from a list of measured and predicted phases of these elements, in the same method. Most of those were relaxed by a learned potential and then loosely by DFT, which in a few left the potential's cell as it was.", "In our tests the cohesive energies of 22 transition metals missed by 0.4 eV per atom on average, and a compound carries its elements' errors in proportion.", "The states at the Fermi level are averaged over about 0.1 eV.", "A label such as Pt1 counts that element's sites, in the structure's order.", "The formation energy is relative to hcp Y (ferromagnetic in r²SCAN, unlike the real metal; the moments lower that metal by about 40 meV per Y atom), fcc Pt, tetragonal In and α-Ga.", "Our list of phases has no other structure of this formula, so none was compared."], "structure": {"cell": {"a": 4.191, "c": 10.867}, "sites": [["Y", "2g", 0, 0.5, 0.2627], ["Pt", "1a", 0, 0, 0], ["Pt", "2g", 0, 0.5, 0.6287], ["In", "1b", 0.5, 0.5, 0], ["Ga", "1c", 0.5, 0.5, 0.5], ["Ga", "1d", 0, 0, 0.5], ["Ga", "2g", 0, 0.5, 0.8506]], "relaxed_in": "r²SCAN", "before_relaxation": {"source": "a calculated one from the Alexandria database", "space_group": "P-4m2", "cell": {"a": 4.228, "c": 10.933}, "sites": [["Y", "2g", 0, 0.5, 0.2639], ["Pt", "1a", 0, 0, 0], ["Pt", "2g", 0, 0.5, 0.629], ["In", "1b", 0.5, 0.5, 0], ["Ga", "1c", 0.5, 0.5, 0.5], ["Ga", "1d", 0, 0, 0.5], ["Ga", "2g", 0, 0.5, 0.8507]]}}, "values": {"formation_energy_eV_per_atom": -0.911, "energy_above_hull_meV_per_atom": 54, "cohesive_energy_eV_per_atom": 4.81, "band_gap_eV": 0.0, "states_at_fermi_level_per_eV_per_atom": 0.45, "unenhanced_sommerfeld_coefficient_mJ_per_K2_per_mol_of_atoms": 1.07, "density_g_per_cm3": 10.06, "volume_Å3_per_atom": 19.09, "magnetic_order": "none", "formation_energy_with_spin_orbit_eV_per_atom": -0.9, "band_gap_with_spin_orbit_eV": 0.0, "states_at_fermi_level_with_spin_orbit_per_eV_per_atom": 0.46, "dimensions_of_bonding": 3, "is_polar": false, "nearest_neighbours_Å": {"Pt–Ga": 2.41, "In–Ga": 2.65, "Y–Pt": 3.19}, "neighbours": {"Y": "6 Pt (4 at 3.19 and 2 at 3.54 Å), 8 Ga (4 at 3.21 and 4 at 3.32 Å) and 2 In at 3.54 Å", "Pt1": "4 Ga at 2.65 Å, 4 In at 2.96 Å and 4 Y at 3.54 Å [distorted cuboctahedron]", "Pt2": "5 Ga (1 at 2.41 and 4 at 2.52 Å) and 4 Y at 3.19 Å", "In": "4 Ga at 2.65 Å, 4 Pt at 2.96 Å and 4 Y at 3.54 Å [distorted cuboctahedron]", "Ga1 and Ga2": "4 Pt at 2.52 Å, 4 Ga at 2.96 Å and 4 Y at 3.32 Å [distorted cuboctahedron]", "Ga3": "3 Pt (1 at 2.41 and 2 at 2.65 Å), 2 In at 2.65 Å and 4 Y at 3.21 Å"}, "lowest_mixture_of_other_formulas": [{"formula": "YPtGa2", "space_group": "Cmcm", "share_of_atoms": 0.55, "formation_energy_eV_per_atom": -1.015, "structure_is_by_analogy": true}, {"formula": "Y4Pt7Ga6", "space_group": "Im-3m", "share_of_atoms": 0.212, "formation_energy_eV_per_atom": -1.127, "structure_is_from": "our own calculations"}, {"formula": "PtIn2", "space_group": "Fm-3m", "share_of_atoms": 0.15, "formation_energy_eV_per_atom": -0.608, "structure_is_from": "the Materials Project"}, {"formula": "YPt2Ga4", "space_group": "Pnma", "share_of_atoms": 0.087, "formation_energy_eV_per_atom": -0.869, "structure_is_from": "Alexandria"}], "energy_above_that_mixture_meV_per_atom": 54}, "notes_on_the_results": {"notes": ["No lower state came from starting with parallel or opposed spins."]}, "run_times": {"relaxation_and_ground_state": ["The learned potential PET-MAD, first guess at the structure, which DFT may not use (10 atoms): 12 s on 4 vCPUs (AMD EPYC).", "Our DFT code, r²SCAN single point, 8 runs (10 atoms): from 12 s (216 k-points, light settings) to 30 s (196 k-points, spin-polarised, light settings) on 4 vCPUs, summing to 2.7 min.", "Our DFT code, r²SCAN single point, 4 runs (20 atoms, spin-polarised, light settings): from 16 s (98 k-points) to 29 s (108 k-points) on 16 vCPUs (AMD EPYC), summing to 93 s.", "Our DFT code, r²SCAN relaxation (10 atoms, 196 k-points, 6 steps): 40 s on 4 vCPUs (AMD EPYC).", "Our DFT code, r²SCAN single point with band energies (10 atoms, 256 k-points, bands at 115 k-points): 13 s on 16 vCPUs (AMD EPYC).", "Our DFT code, r²SCAN single point with density of states (10 atoms, 147 k-points, 1,176-point k-mesh for the density of states): 28 s on 4 vCPUs (Intel Xeon).", "Our DFT code, r²SCAN+SOC single point with density of states (10 atoms, 147 k-points, 1,176-point k-mesh for the density of states): 35 s on 16 vCPUs (AMD EPYC).", "Together these used 54 vCPU-minutes."]}}